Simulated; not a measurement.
{"formula": "LaPtAuIn2", "space_group": "P4/nmm", "property": "optical response and colour of a metal", "method": {"name": "r²SCAN", "program": "dft", "known_error": "In our tests on 21 metals, its reflectance near 633 nm missed the measured one by 4 percentage points in the median, but by 19 to 28 in copper, TiN and AuAl₂, and in an earlier test by 38 in VN."}, "notes": ["The spectrum is that of independent particles, without local fields or spin–orbit coupling. The free electrons' damping isn't calculated, but taken as 0.1 eV. The transitions between bands are smeared by 0.1 eV, and their lifetimes, which would smooth peaks and dips, are left out.", "A reflectance is a flat surface's at normal incidence, and the colour is that of its mirror reflection in daylight. They and ε are means over polarisations. The film is free-standing and has that mean ε, and the sunlight is AM1.5G. The sphere is far smaller than the wavelength, and a value for a range is a mean over photon energy. The dip is the lowest clear local minimum from 390 to 750 nm, and its place is only rough.", "r²SCAN puts the filled d bands of Au too high, so any transitions from them begin too low, in a true metal by some tenths of an eV. r²SCAN misplaces the f levels of La, so the transitions from or to them are unreliable.", "The lowest plasmon is taken as the first energy at which ε₁ rises through zero with an ε₂ under 2, or under 5 if that zero is sharp. The strongest peak of energy loss can lie far higher. Over 8 eV ε₁ often grazes zero, so the plasmon can be many eV wide, and another zero could have counted. Its energy hasn't been tested against measurement."], "values": {"unscreened_plasma_energy_of_free_electrons_eV": 4.53, "least_unscreened_plasma_energy_over_polarisations_eV": 2.92, "polarisation_of_plasmon_and_onset": "across c", "lowest_plasmon_eV": 10.9, "interband_onset_eV": null, "reflectance_percent": {"450 nm": 42, "550 nm": 55, "633 nm": 58, "650 nm": 58}, "permittivity_at_633_nm": {"ε1": -5.7, "ε2": 14}, "dip_in_reflectance": {"wavelength_nm": 410, "reflectance_percent": 38}, "interband_ε2": {"0.5 eV": 75, "0.75 eV": 45, "1 eV": 36, "1.25 eV": 25, "1.5 eV": 17, "2 eV": 14, "3 eV": 8.7, "5 eV": 6.7}, "plasmonic_quality_−ε1/ε2_at_633_nm": 0.39, "colour_CIELAB": {"L*": 79, "a*": 0, "b*": 13, "C*": 13}, "sunlight_absorbed_by_an_opaque_piece_percent": 38, "daylight_through_a_10_nm_film_percent": 36, "width_of_hyperbolic_range_eV": 0.0, "absorption_of_a_small_sphere_in_water_um2_per_um3": {"400 to 700 nm": 24, "700 to 1350 nm": 5.9}, "mean_interband_ε2_from_800_to_2500_nm": 36}, "structure": {"origin_choice": 2, "cell": {"a": 4.575, "c": 11.217}, "sites": [["La", "2c", 0.25, 0.25, 0.257], ["Pt", "2c", 0.25, 0.25, 0.6325], ["Au", "2a", 0.75, 0.25, 0], ["In", "2b", 0.75, 0.25, 0.5], ["In", "2c", 0.25, 0.25, 0.8651]], "relaxed_in": "r²SCAN", "starting_structure": "a calculated one from the Open Quantum Materials Database"}, "ground_state": {"method": "r²SCAN", "program": "dft", "energy_above_hull_meV_per_atom": 41, "magnetic_order": "none"}, "notes_on_the_results": {"notes": ["The free electrons' plasma energy is 4.53 eV (5.1 across c and 2.9 along c). The plasmon is given for light polarised across c, where the crystal conducts best. That polarisation's ε₁ first rises through zero at 2.93 eV, but with an ε₂ of 8.1 that is too damped to count as a plasmon. The lowest zero that is sharp, or has little loss, is the plasmon at 10.90 eV.", "Up to 8 eV, the mean ε₂ of the transitions between bands has a local peak of 11 at 3.6 eV. For light polarised across c, the ε₂ of the transitions between bands is already over 1 at 0.3 eV, the lowest energy that is looked at, so no onset is given. A clear window, in which it stays under 1 just above the plasmon, is looked for only where the plasmon lies under 5 eV.", "The absorption of a small sphere of it in water has no strong, clear peak between 0.5 and 5 eV, but rises to 81 μm² per μm³ by 5 eV. The sphere's plasmon needs ε₁ near −3.5 and a small ε₂.", "From 2.71 eV to 2.93 eV, ε₁ is negative for one polarisation and positive for another. But to count as hyperbolic it has to be larger in size than ε₂ in both, and no such range is 0.05 eV wide. Within that stretch it comes nearest at 2.81 eV, where ε is −1.2 + 8.7i across c and 1.1 + 8.4i along c."]}, "run_times": {"this_property": ["r²SCAN single point with independent-particle optics (10 atoms, 256 k-points, 128-point k-mesh for the optics, 178 bands, k·p interpolation between the k-points): 2.6 min on 4 vCPUs (AMD EPYC)."]}}